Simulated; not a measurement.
{"formula": "Al2TiCl8", "space_group": "P2_1/c", "property": "effective masses", "method": {"name": "r²SCAN+U+rVV10 without spin–orbit coupling or phonons, as the bare bands' conductivity masses, averaged over each edge's carriers at 300 K", "program": "The DFT code and BoltzTraP2 26.3.1"}, "notes": ["A carrier's mass is the harmonic mean over directions.", "The distance to the next band is the least at one k-point, among the states within 0.1 eV of the edge.", "The moments are held in their order, which a real crystal may have lost at 300 K. Another order, even of nearly the same energy, can halve or double a heavy mass.", "Values are capped at 50 mₑ. A heavier mass is only rough, and the interpolation's noise can make it far too light.", "These masses can depend strongly on the U, and with the same U two codes differed by a quarter in one of our tests. Real carriers in such a crystal may hop as small polarons, which are left out.", "The remaining notes are on the crystal's structure and ground state.", "In our tests on five chlorides and bromides, the gap in r²SCAN with a U was up to 1.5 eV too narrow.", "r²SCAN+U+rVV10 can choose the wrong magnetic order, or give one to a crystal that really has none."], "caution": "Some of these results are doubtful; see the notes after them.", "structure": {"cell": {"a": 5.976, "b": 7.565, "c": 12.585, "beta": 93.39}, "sites": [["Al", "4e", 0.3885, 0.2416, 0.4094], ["Ti", "2a", 0, 0, 0], ["Cl", "4e", 0.2433, 0.0193, 0.839], ["Cl", "4e", 0.2682, 0.2421, 0.0691], ["Cl", "4e", 0.2479, 0.7492, 0.5861], ["Cl", "4e", 0.2735, 0.0113, 0.3315]], "relaxed_in": "r²SCAN+U+rVV10 (U = 1.4 eV on Ti)", "starting_structure": "a calculated one from the Materials Project"}, "values": {"electron_mass_mₑ": "over 50", "electron_masses_by_direction_mₑ": {"along b": "over 50", "at 19° from the normal to the bc plane": "over 50", "at 19° from c": "over 50"}, "electron_density_of_states_mass_mₑ": 17, "effective_density_of_conduction_states_at_300_K_per_cm3": 1.7e+21, "distance_to_the_next_conduction_band_of_its_spin_eV": 0.0, "hole_mass_mₑ": "over 50", "hole_masses_by_direction_mₑ": {"at 4° from [10−1]": "over 50", "at 20° from the normal to the bc plane": "over 50", "along b": "over 50"}, "hole_density_of_states_mass_mₑ": 22, "effective_density_of_valence_states_at_300_K_per_cm3": 2.5e+21, "distance_to_the_next_valence_band_of_its_spin_eV": 0.0}, "ground_state": {"method": "r²SCAN+U+rVV10", "program": "dft", "energy_above_hull_meV_per_atom": 21, "magnetic_order": "antiferromagnetic"}, "notes_on_the_results": {"notes": ["Electrons: 120 mₑ along b, 150 at 19° from the normal to the bc plane and 520 at 19° from c, with a harmonic mean of 170. Their density-of-states mass, with all bands and valleys, is 16.6 mₑ. At the edge's own wavevector, the next band of its spin lies 0.02 eV higher. Among the states within 0.1 eV of the edge, that vertical distance falls to zero.", "Holes: 260 mₑ at 4° from [10−1], 370 at 20° from the normal to the bc plane and 600 along b, with a harmonic mean of 370. Their density-of-states mass, with all bands and valleys, is 21.6 mₑ. At the edge's own wavevector, the next band of its spin lies 0.01 eV lower. Among the states within 0.1 eV of the edge, that vertical distance falls to zero.", "The magnetic cell is twice as large as the crystal's primitive cell. That folds the bands, so the next band can be the same one, brought from another wavevector."], "on_the_method": {"known_error": "We have no test on magnets or on bands as narrow as its electrons' and holes', whose masses depend strongly on the functional and the U, and whose real carriers often hop as small polarons."}}, "run_times": {"this_property": ["r²SCAN+U+rVV10 single point with band energies, 4 runs (44 atoms, 48 k-points, spin-polarised): from 67 s (bands at 22 k-points) to 7.0 min (bands at 320 k-points) on 16 vCPUs (AMD EPYC), summing to 16 min.", "BoltzTraP2, band interpolation and Boltzmann transport (44 atoms, 12 bands, 22 irreducible k-points): 3 s on 4 vCPUs (Intel Xeon).", "Together these used 4.4 vCPU-hours."]}}